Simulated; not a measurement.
{"formula": "K2Na3H5", "space_group": "C2/m", "property": "spin–orbit splittings at the band edges", "method": {"name": "r²SCAN with spin–orbit coupling", "program": "dft", "known_error": "In our tests on 11 semiconductors with no atom heavier than tellurium, r²SCAN's split-off energies were typically 5% under the measured ones (in Carrier and Wei, arXiv:cond-mat/0403409), while its gaps are usually too narrow, and its spin splittings have had only one test against measurement (Sakano et al., arXiv:1205.3005)."}, "notes": ["The bands, and so the gap, were made self-consistent with spin–orbit coupling, with no atom moved.", "The crystal has an inversion, which with time reversal keeps every level twofold, so no band's spins are split.", "Coordinates of k are in the reciprocal axes of the conventional cell.", "The remaining notes are on the crystal's structure and ground state.", "The gap in r²SCAN is typically 20 to 30% too narrow, by our tests."], "structure": {"cell": {"a": 12.6, "b": 3.673, "c": 9.089, "beta": 124.65}, "sites": [["K", "4i", 0.1756, 0, 0.7667], ["Na", "2a", 0, 0, 0], ["Na", "4i", 0.3883, 0, 0.6263], ["H", "2d", 0, 0.5, 0.5], ["H", "4i", 0.1885, 0, 0.3161], ["H", "4i", 0.4139, 0, 0.0872]], "relaxed_in": "r²SCAN", "starting_structure": "a calculated one from the Alexandria database"}, "values": {"r²SCAN_gap_without_the_coupling_eV": 3.74, "r²SCAN_gap_with_the_coupling_eV": 3.74, "valence_top_at": "near k = (0, 0.5, 0.5)", "conduction_bottom_at": "zone-boundary point k = (0, 0, 0.5)", "valence_spin_splitting_meV": 0, "valence_spin_splitting_coefficient_α_eV_Å": 0, "conduction_spin_splitting_meV": 0, "conduction_spin_splitting_coefficient_α_eV_Å": 0}, "ground_state": {"method": "r²SCAN", "program": "dft", "energy_above_hull_meV_per_atom": 19, "magnetic_order": "none"}, "notes_on_the_results": {"notes": ["Without the coupling, neither edge is a threefold level that lies clear of the other bands, so no split-off energy is given."]}, "run_times": {"this_property": ["r²SCAN+SOC single point with band energies (10 atoms, 60 k-points, with a search for the band edges over many further k-points): 9 s on 16 vCPUs (Intel Xeon)."]}}